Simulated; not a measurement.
{"formula": "C11H17Br2InN4OS", "space_group": "P-1", "property": "relaxed structure and formation energy", "method": {"name": "r²SCAN+rVV10", "program": "dft", "known_error": "On molecular and organic crystals with hydrogen in our tests, none with a Hubbard U, it put 14 formation energies 0.1 eV per atom below their measured enthalpies, and made volumes 5% too small, on average. Its competing phases and elements may have used any of our builds. Put on one zero, their energies agreed within 0.13 meV per atom in nine of ten, but about one magnetic run in fifty ended in another state."}, "notes": ["The hull is built from a list of measured and predicted phases of these elements, in the same method. Most of those were relaxed by a learned potential and then loosely by DFT, which in a few left the potential's cell as it was.", "The formation energy leaves out zero-point energy, which matters with so much hydrogen.", "The cohesive energy is relative to free atoms, and not to free molecules.", "An organic compound can lie far above the hull and still keep, since its bonds change only over high barriers.", "The groups are judged by their atoms' distances, and leave out bonds to metals.", "A label such as N1 counts that element's sites, in the structure's order.", "Our list of phases has no other structure of this formula, so none was compared.", "In a crystal of molecules, the gap in r²SCAN+rVV10 was typically 35 to 45% narrower than by G₀W₀ in our tests."], "values": {"formation_energy_eV_per_atom": -0.205, "energy_above_hull_meV_per_atom": 209, "cohesive_energy_eV_per_atom": 4.4, "band_gap_eV": 2.06, "gap_is_direct": false, "least_direct_gap_eV": 2.12, "density_g_per_cm3": 2.2, "volume_Å3_per_atom": 10.75, "magnetic_order": "none", "covalent_groups_of_non_metals_per_formula_unit": {"C10H13N4S": 1, "CH4O": 1}, "dimensions_of_bonding": 0, "is_polar": false, "nearest_neighbours_Å": {"H–O": 0.98, "H–C": 1.08, "N–C": 1.3, "N–N": 1.33, "C–S": 1.75, "H–Br": 2.21, "N–In": 2.25, "In–Br": 2.55}, "neighbours": {"N1": "1 C at 1.30 Å, 1 N at 1.33 Å (C–N–N 120°) and 1 In at 2.25 Å", "N2": "1 N at 1.33 Å and 1 C at 1.34 Å (N–N–C 116°)", "N3": "2 C at 1.33 and 1.35 Å (120° apart) and 1 In at 2.27 Å", "N4": "3 C (1 at 1.35, 1 at 1.45 and 1 at 1.46 Å)", "H1, H2, H3, H4, H5, H6, H7, H8, H9, H10, H11, H12, H14, H15, H16 and H17": "1 C at 1.08 to 1.10 Å", "H13": "1 O at 0.98 Å, facing 1 Br at 2.21 Å (O–H···Br 176°)", "In": "2 N at 2.25 and 2.27 Å, 1 O at 2.35 Å, 1 S at 2.50 Å and 2 Br at 2.55 and 2.70 Å [InN₂OSBr₂ octahedron, angles 73 to 106°]", "C1 and C4": "1 N at 1.30 to 1.35 Å and 2 C at 1.40 to 1.49 Å", "C2": "3 H (2 at 1.09 and 1 at 1.10 Å) and 1 C at 1.49 Å", "C3": "2 N at 1.34 and 1.35 Å (115° apart) and 1 S at 1.75 Å", "C5": "1 H at 1.09 Å, 1 N at 1.33 Å and 1 C at 1.39 Å (N–C–C 122°)", "C6 and C8": "3 H at 1.09 Å and 1 N at 1.45 to 1.46 Å", "C7, C9 and C11": "1 H at 1.08 Å and 2 C at 1.39 to 1.40 Å (C–C–C 118 to 120°)", "C10": "3 H at 1.09 Å and 1 O at 1.43 Å", "O": "1 H at 0.98 Å, 1 C at 1.43 Å and 1 In at 2.35 Å (C–O–In 127°)", "S": "1 C at 1.75 Å and 1 In at 2.50 Å (C–S–In 96°)", "Br1": "1 In at 2.55 Å", "Br2": "1 H at 2.21 Å (bonded to another atom) and 1 In at 2.70 Å"}, "lowest_mixture_of_other_formulas": [{"formula": "NH4Br", "space_group": "P-43m", "share_of_atoms": 0.324, "formation_energy_eV_per_atom": -0.6, "structure_is_from": "the Materials Project"}, {"formula": "C", "share_of_atoms": 0.284}, {"formula": "NH3", "space_group": "P2_13", "share_of_atoms": 0.216, "formation_energy_eV_per_atom": -0.365, "structure_is_from": "the Materials Project"}, {"formula": "CH4", "space_group": "I-43m", "share_of_atoms": 0.068, "formation_energy_eV_per_atom": -0.258, "structure_is_from": "the Materials Project"}, {"formula": "In(OH)3", "space_group": "R-3", "share_of_atoms": 0.063, "formation_energy_eV_per_atom": -1.411, "structure_is_from": "the Materials Project"}, {"formula": "In2S3", "space_group": "I4_1/amd", "share_of_atoms": 0.045, "formation_energy_eV_per_atom": -0.772, "structure_is_from": "the Materials Project"}], "energy_above_that_mixture_meV_per_atom": 209}, "structure": {"cell": {"a": 7.063, "b": 9.985, "c": 12.24, "alpha": 82.76, "beta": 75.5, "gamma": 72.39}, "sites": [["N", "2i", -0.0004, 0.3955, 0.2355], ["N", "2i", 0.0809, 0.5194, 0.679], ["N", "2i", 0.1641, 0.2059, 0.0767], ["N", "2i", 0.2493, 0.4873, 0.4966], ["H", "2i", 0.0451, 0.6449, 0.1899], ["H", "2i", 0.091, 0.3359, 0.5617], ["H", "2i", 0.1304, 0.6268, 0.0418], ["H", "2i", 0.2083, 0.0088, 0.0237], ["H", "2i", 0.233, 0.6207, 0.3494], ["H", "2i", 0.2498, 0.0447, 0.4638], ["H", "2i", 0.3046, 0.5646, 0.1289], ["H", "2i", 0.3502, 0.2812, 0.5674], ["H", "2i", 0.3801, 0.9192, 0.3597], ["H", "2i", 0.3338, 0.4706, 0.9296], ["H", "2i", 0.3965, 0.4466, 0.3299], ["H", "2i", 0.2815, 0.2956, 0.4353], ["H", "2i", 0.3959, 0.1623, 0.2519], ["H", "2i", 0.4137, 0.0539, 0.8334], ["H", "2i", 0.4725, 0.5713, 0.3868], ["H", "2i", 0.4812, 0.2898, 0.7865], ["H", "2i", 0.4932, 0.9649, 0.6087], ["In", "2i", 0.0307, 0.8246, 0.7493], ["C", "2i", 0.107, 0.4368, 0.1415], ["C", "2i", 0.1474, 0.5764, 0.1245], ["C", "2i", 0.1714, 0.5748, 0.5821], ["C", "2i", 0.1949, 0.3349, 0.0535], ["C", "2i", 0.2403, 0.1095, -0.0007], ["C", "2i", 0.2422, 0.3415, 0.5167], ["C", "2i", 0.3095, 0.3674, 0.9482], ["C", "2i", 0.3428, 0.5346, 0.3844], ["C", "2i", 0.3553, 0.1353, 0.8934], ["C", "2i", 0.361, 0.0251, 0.3834], ["C", "2i", 0.3906, 0.2664, 0.8682], ["O", "2i", 0.285, 0.1276, 0.3001], ["S", "2i", 0.1976, 0.7448, 0.5536], ["Br", "2i", 0.0162, 0.9109, 0.2621], ["Br", "2i", 0.3541, 0.7514, 0.8463]], "relaxed_in": "r²SCAN+rVV10", "before_relaxation": {"source": "a measured one from the Crystallography Open Database", "space_group": "P-1", "cell": {"a": 7.184, "b": 10.028, "c": 12.677, "alpha": 81.44, "beta": 74.89, "gamma": 71.16}, "sites": [["N", "2i", 0.0064, 0.3904, 0.232], ["N", "2i", 0.0753, 0.521, 0.6859], ["N", "2i", 0.1612, 0.2056, 0.0789], ["N", "2i", 0.2466, 0.4908, 0.5086], ["H", "2i", 0.0716, 0.6302, 0.1848], ["H", "2i", 0.1194, 0.3343, 0.5353], ["H", "2i", 0.1203, 0.6211, 0.0551], ["H", "2i", 0.207, 0.0212, 0.0216], ["H", "2i", 0.2335, 0.6285, 0.3755], ["H", "2i", 0.2938, 0.0618, 0.445], ["H", "2i", 0.2973, 0.5572, 0.1197], ["H", "2i", 0.3023, 0.303, 0.5943], ["H", "2i", 0.3382, 0.9281, 0.3772], ["H", "2i", 0.3397, 0.4496, 0.9354], ["H", "2i", 0.3442, 0.468, 0.3461], ["H", "2i", 0.3475, 0.2912, 0.4651], ["H", "2i", 0.377, 0.169, 0.259], ["H", "2i", 0.3989, 0.0651, 0.8495], ["H", "2i", 0.4585, 0.5526, 0.3913], ["H", "2i", 0.4635, 0.2808, 0.8044], ["H", "2i", 0.4887, 0.9993, 0.6336], ["In", "2i", 0.0281, 0.826, 0.7513], ["C", "2i", 0.1122, 0.4332, 0.141], ["C", "2i", 0.1539, 0.5724, 0.1237], ["C", "2i", 0.1621, 0.5776, 0.5913], ["C", "2i", 0.1981, 0.3312, 0.054], ["C", "2i", 0.2342, 0.1095, 0.0038], ["C", "2i", 0.2546, 0.3428, 0.5273], ["C", "2i", 0.3125, 0.3613, 0.9521], ["C", "2i", 0.3274, 0.539, 0.3961], ["C", "2i", 0.3481, 0.1351, 0.9012], ["C", "2i", 0.3659, 0.0179, 0.3759], ["C", "2i", 0.3866, 0.2613, 0.8749], ["O", "2i", 0.2989, 0.1104, 0.2866], ["S", "2i", 0.1733, 0.7523, 0.5615], ["Br", "2i", 0.0156, 0.9125, 0.2583], ["Br", "2i", 0.356, 0.7382, 0.834]]}}, "measured": ["Measured at 150 K: a = 7.184 Å, b = 10.028 Å, c = 12.677 Å, α = 81.44°, β = 74.89° and γ = 71.16° (Molter and Mohr, Dalton transactions, 2011; COD 7015510). The relaxed volume is 4.4% smaller. In the measured cell, the relaxed fractional coordinates put every atom but H within 0.24 Å of its measured place, and every H within 0.67 Å. A measured place of H is often rough, above all where it was found with X-rays, which hardly see H and put it too near the atom that it is bonded to."], "notes_on_the_results": {"notes": ["DFT reaches this structure both by itself and after a learned potential has taken the relaxation's first steps. No distortion of lower symmetry was looked for, except any that an order of spins or orbitals brings, so the crystal may be unstable against one.", "The strongest bonds, judged by their lengths, form separate InC₁₁ON₄H₁₇SBr₂ groups, and the shortest contact between those is H–H at 2.21 Å. Between atoms other than H it is O–Br at 3.19 Å.", "The formation energy is relative to N₂ molecules, H₂ molecules, fcc In, graphite, O₂ molecules, orthorhombic S₈ and solid Br₂.", "No moments survive from a start with parallel spins.", "The band gap is indirect, from the zone-boundary point k = (0.5, 0, 0) to the zone-boundary point k = (0, 0, 0.5). The least direct gap lies at the zone-boundary point k = (0.5, 0, 0). Here k is in the reciprocal axes of the conventional cell."]}, "run_times": {"relaxation_and_ground_state": ["The learned potential PET-MAD, first guess at the structure, which DFT may not use (74 atoms): 40 s on 4 vCPUs (Intel Xeon).", "r²SCAN+rVV10 single point, 2 runs (74 atoms, spin-polarised): 13 s (12 k-points) and 21 s (16 k-points) on 16 vCPUs (AMD EPYC).", "r²SCAN+rVV10 relaxation, 4 runs (74 atoms): from 15 s (16 k-points, 2 steps) to 1.7 min (12 k-points, 20 steps) on 16 vCPUs, summing to 3.9 min.", "r²SCAN+rVV10 single point with band energies, 2 runs (74 atoms, 16 k-points): 25 s (bands at 38 k-points) and 28 s (bands at 67 k-points) on 16 vCPUs (AMD EPYC).", "Together these used 89 vCPU-minutes."]}}